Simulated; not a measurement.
{"formula": "YRhGe", "space_group": "Pnma", "property": "relaxed structure and formation energy", "method": {"name": "r²SCAN", "program": "dft", "known_error": "On alloys and other crystals with few anions or none in our tests, it missed measured formation enthalpies by 0.05 eV per atom and volumes by 1.5% on average. Its competing phases and elements may have used one too. Put on one zero, their energies agreed within 0.13 meV per atom in nine of ten, but about one magnetic run in fifty ended in another state."}, "notes": ["A learned potential took the relaxation's first steps, and DFT finished it. No distortion of lower symmetry was looked for, except any that an order of spins or orbitals brings, so the crystal may be unstable against one.", "The hull is built from a list of measured and predicted phases of these elements, in the same method. Most of those were relaxed by a learned potential and then loosely by DFT, which in a few left the potential's cell as it was.", "In our tests the cohesive energies of 22 transition metals missed by 0.4 eV per atom on average, and a compound carries its elements' errors in proportion.", "The states at the Fermi level are averaged over about 0.1 eV.", "The formation energy is relative to hcp Y (ferromagnetic in r²SCAN, unlike the real metal; the moments lower it by about 40 meV per atom), fcc Rh and diamond Ge."], "structure": {"cell": {"a": 6.93, "b": 4.294, "c": 7.541}, "sites": [["Y", "4c", 0.0024, 0.25, 0.1957], ["Rh", "4c", 0.1545, 0.25, 0.5679], ["Ge", "4c", 0.2901, 0.25, 0.896]], "relaxed_in": "r²SCAN", "before_relaxation": {"source": "a calculated one from the Materials Project", "space_group": "Pnma", "cell": {"a": 6.922, "b": 4.294, "c": 7.563}, "sites": [["Y", "4c", 0.0029, 0.25, 0.1956], ["Rh", "4c", 0.1548, 0.25, 0.5674], ["Ge", "4c", 0.2904, 0.25, 0.8954]]}}, "values": {"formation_energy_eV_per_atom": -1.051, "energy_above_hull_meV_per_atom": 0, "cohesive_energy_eV_per_atom": 5.53, "band_gap_eV": 0.0, "states_at_fermi_level_per_eV_per_atom": 0.4, "unenhanced_sommerfeld_coefficient_mJ_per_K2_per_mol_of_atoms": 0.94, "density_g_per_cm3": 7.83, "volume_Å3_per_atom": 18.7, "magnetic_order": "none", "dimensions_of_bonding": 3, "is_polar": false, "nearest_neighbours_Å": {"Rh–Ge": 2.54, "Y–Ge": 2.99}, "neighbours": {"Y": "5 Ge (2 at 2.99, 1 at 3.01 and 2 at 3.03 Å), 6 Rh (3 at 3.00, 1 at 3.13 and 2 at 3.35 Å) and 4 Y (2 at 3.56 and 2 at 3.65 Å) [1 more Ge at 3.41 Å]", "Rh": "4 Ge (3 at 2.54 and 1 at 2.65 Å), 6 Y (3 at 3.00, 1 at 3.13 and 2 at 3.35 Å) and 2 Rh at 3.20 Å", "Ge": "4 Rh (3 at 2.54 and 1 at 2.65 Å) and 5 Y (2 at 2.99, 1 at 3.01 and 2 at 3.03 Å) [1 more Y at 3.41 Å]"}, "shortest_distances_of_other_pairs_Å": {"Ge–Ge": 3.94}, "lowest_mixture_of_other_formulas": [{"formula": "Y3Rh2Ge3", "space_group": "Cmcm", "share_of_atoms": 0.381, "formation_energy_eV_per_atom": -1.033, "structure_is_by_analogy": true}, {"formula": "Y4Rh4Ge3", "space_group": "C2/c", "share_of_atoms": 0.349, "formation_energy_eV_per_atom": -1.022, "structure_is_by_analogy": true}, {"formula": "Y4Rh7Ge6", "space_group": "Im-3m", "share_of_atoms": 0.27, "formation_energy_eV_per_atom": -1.001, "structure_is_by_analogy": true}], "energy_above_that_mixture_meV_per_atom": -31}, "notes_on_the_results": {"notes": ["Learned potentials relaxed some other structures of this formula and put them higher, and DFT didn't calculate them. The nearest is in space group P-62m, and is estimated to lie about 95 meV per atom higher.", "The relaxed crystal is itself among the listed phases, one from the Materials Project, and the Materials Project or the COD lists a sample in its space group.", "No lower state came from starting with parallel or opposed spins."]}, "run_times": {"relaxation_and_ground_state": ["r²SCAN single point, 8 runs (12 atoms): from 11 s (144 k-points, light settings) to 35 s (144 k-points, spin-polarised, light settings) on 4 vCPUs (AMD EPYC), summing to 2.9 min.", "r²SCAN single point, 4 runs: from 11 s (12 atoms, 144 k-points, spin-polarised, light settings) to 20 s (24 atoms, 80 k-points, spin-polarised, light settings) on 16 vCPUs (AMD EPYC), summing to 62 s.", "r²SCAN relaxation (12 atoms, 168 k-points, 4 steps): 10 s on 16 vCPUs (AMD EPYC).", "r²SCAN single point with band energies (12 atoms, 224 k-points, bands at 198 k-points): 12 s on 16 vCPUs (AMD EPYC).", "Together these used 34 vCPU-minutes."]}}